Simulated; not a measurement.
{"formula": "LiVMoO4Cl", "space_group": "P2_1/m", "property": "refractive index and optical absorption", "method": {"name": "r²SCAN+U by independent particles, moved to HSE06's gap, without excitons, local fields, phonons or spin–orbit coupling", "program": "dft", "known_error": "We have no test on magnets, and in our tests on 54 other crystals with direct gaps over 1.2 eV, it missed the refractive index measured below the gap by 3% on average."}, "notes": ["In a magnet one shift for all transitions is crude, and those within an ion's own shell, which colour many such crystals, are missing.", "HSE06 can hold up moments and open a false gap in a compound that is really a metal, as many with one d electron or a mixed valence are.", "The onsets share the error of HSE06's gap. In our tests on seven magnetic oxides of Ti or V, HSE06's gap was 0.9 to 2.2 eV wider than the measured one.", "The remaining notes are on the crystal's structure and ground state.", "In our tests on oxides, the gap in r²SCAN with a U missed measured ones by 0.5 eV on average, and was about as often too wide as too narrow.", "r²SCAN+U can choose the wrong magnetic order, or give one to a crystal that really has none."], "caution": "Some of these results are doubtful; see the notes after them.", "values": {"refractive_index_at_long_wavelengths": 2.19, "electronic_permittivity": 4.81, "refractive_index_at_589_nm": 2.92, "refractive_index_at_589_nm_by_polarisation": {"at 8° from a": 2.14, "nearly perpendicular to the ab plane": 3.01, "along b": 3.45}, "birefringence_at_long_wavelengths": 0.319, "birefringence_at_589_nm": 1.313, "abbe_number": null, "onset_of_direct_absorption_at_1_per_μm_eV": 1.99, "onset_above_band_gap_eV": 0.01, "onset_of_direct_absorption_at_10_per_μm_eV": 2.17, "direct_absorption_at_589_nm_per_μm": 1.6, "efficiency_of_an_ideal_solar_cell_0.5_μm_thick_by_direct_absorption_percent": 22.4}, "structure": {"cell": {"a": 4.999, "b": 6.979, "c": 6.961, "beta": 91.5}, "sites": [["Li", "2a", 0, 0, 0], ["V", "2e", 0.3047, 0.25, 0.2457], ["Mo", "2e", 0.502, 0.25, 0.7602], ["O", "2e", 0.2512, 0.25, 0.9432], ["O", "2e", 0.3408, 0.25, 0.5347], ["O", "4f", 0.2925, 0.5429, 0.2123], ["Cl", "2e", 0.8031, 0.25, 0.2309]], "relaxed_in": "r²SCAN+U (U = 1 eV on V and 2.7 eV on Mo)", "starting_structure": "a calculated one from the Open Quantum Materials Database"}, "ground_state": {"method": "r²SCAN+U", "program": "dft", "energy_above_hull_meV_per_atom": 125, "magnetic_order": "antiferromagnetic"}, "notes_on_the_results": {"notes": ["Every transition is moved up by 0.73 eV, which makes the least direct gap 1.98 eV, as in HSE06. That is also its band gap.", "The transition across r²SCAN+U's least direct gap is weak: its Kane energy 2|p|²/m is 0.07 eV, as a mean over polarisations. No transition at that point up to 3.0 eV higher has a mean Kane energy of 1 eV.", "Some polarisation reaches 1 per μm at 1.98 eV, and at 2.30 eV all of them do, a spread of 0.32 eV. The first polarisation lies along b and the last at 9° from a, 90° apart.", "Up to 9 eV, the mean ε₂, smoothed by 0.1 eV, has peaks of 7.0 at 2.6 eV, 1.4 at 4.5 eV and 4.4 at 6.0 eV.", "Light of 589 nm lies above the direct gap, so the index there is the real part of a complex one, which we haven't tested and which can change fast with the wavelength. The mean index rises by 0.1109 from 656 to 486 nm, for an Abbe number of 17.6, which doesn't count, since the crystal absorbs at or near those wavelengths.", "Sunlight (AM1.5G) offers 15.0 mA/cm² above the band gap of 1.98 eV, of which a film 500 nm thick on a mirror, with no reflection at its front, absorbs 14.5. With only the radiative loss of a perfect absorber with that gap, a film's efficiency would be 22.4%."]}, "run_times": {"this_property": ["HSE06 single point with band energies (32 atoms, 3×3×3 k-mesh, bands at 7 k-points, spin-polarised): 3.5 min on 16 vCPUs (Intel Xeon).", "r²SCAN+U single point with independent-particle optics (32 atoms, 96 k-points, 263 bands, k·p interpolation between the k-points, spin-polarised): 5.6 min on 16 vCPUs (Intel Xeon).", "r²SCAN+U single point with independent-particle optics (32 atoms, 96 k-points, 1 k-point for the optics, 82 empty bands, spin-polarised): 66 s on 16 vCPUs (Intel Xeon).", "Together these used 2.7 vCPU-hours."]}}